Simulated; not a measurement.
{"material": "amorphous Sn₇₃Si₂₇ oxide", "family": "amorphous oxide semiconductors", "design": {"base": "Sn", "second": "Si", "second_percent": 27, "third": null, "third_percent": 0, "fourth": null, "fourth_percent": 0}, "nominal_atomic_percent": {"O": 66.67, "Si": 9.0, "Sn": 24.33}, "method": "The learned potential PET-MAD-S 1.6 cooled 6 melts of about 100 atoms (starting temperature 3300 to 3700 K) at 73 to 82 K/ps, with its pressure corrected to DFT's, to 45% of their starting temperature, and then to 300 K in a few ps. r²SCAN+rVV10 then relaxed each glass's atoms and volume at 0 K. Springs kept the hot anions from pairing. So fast a quench leaves more disorder than a real glass has, and the composition may really crystallise or unmix. VASP then calculated the cells in r²SCAN+rVV10 at one k-point, without spin. A cell counts as relaxed if no force is over 0.15 eV/Å. A learned potential proposes how the ions follow a strain or a field, and directions in which it slides are pinned. That can leave one cell's modulus a fifth too high. The moduli are Voigt's averages, an upper bound. Neighbours are counted within 1.32 times the cation's usual distance to its three nearest anions, and their means are over the cations. The mean bond length averages each kind of bond's median. The formation energy is from the elements' crystals and molecules, whose runs had their own cutoff and k-meshes, with no correction. The electrons' responses are plain r²SCAN's. ε∞ is from our DFT code, by perturbation theory on a 3×3×3 mesh, with the cells as VASP had relaxed them. The ions' part of κ is VASP's, with Born charges from a finite field at one k-point. The spectrum is VASP's, of independent electrons on a 3×3×3 mesh, with the empty bands raised by HSE06's shift. Tauc's line is fitted where α is 30,000 to 200,000 per cm, and no gap is given where it ends well below the cells' lowest transitions. The index is at 633 nm, from our DFT code's ε∞, with that spectrum's dispersion.", "check_against_measurements": {"summary": "Against measurements on dense films and bulk glasses of oxides and oxynitrides, this method's mean error, and its root-mean-square error in a change, were: density 1% low and 5% (45 cases); Young's modulus 18% low and 21% (29 cases); index 1% high and 3% (34 cases); dielectric constant κ 3% low and 37% (76 cases); Tauc gap 13% low and 23% (31 cases, and 1 with no value). Over amorphous materials of all sorts, they were 1% high and 2% for 50 bond lengths, and 1% high and 13% for 53 coordination numbers. No formation energy or thermal conductivity was compared. Those cases had ε∞ from VASP's finite field at one k-point, so the index and κ with our DFT code's ε∞ haven't been compared with measurements.", "properties": {"density": {"bar": "met", "least_change_taken_as_resolved": "12%"}, "Young's modulus": {"bar": "missed, with an error in a change of 21% (23% among films), against a bar of 11% and 64% for predicting no change", "least_change_taken_as_resolved": "26%"}, "refractive index": {"bar": "missed, with an error in a change of 4.1% among films, against a bar of 3.5% and 19% for predicting no change", "least_change_taken_as_resolved": "7%"}, "dielectric constant κ": {"bar": "missed, with an error in a change of 37% (45% among films), against a bar of 15% and 90% for predicting no change", "least_change_taken_as_resolved": "57%"}, "mean bond length": {"bar": "missed, with an error in a change of 2.7% among films, against a bar of 2% and 22% for predicting no change", "least_change_taken_as_resolved": "4%"}, "mean coordination number": {"bar": "missed, with an error in a change of 13% (15% among films), against a bar of 10% and 69% for predicting no change", "least_change_taken_as_resolved": "17%"}}}, "density_g_per_cm3": {"mean": 5.264, "standard_error": 0.099, "cells": 6}, "youngs_modulus_gpa": {"mean": 97.654, "standard_error": 4.156, "cells": 6}, "refractive_index": {"mean": 1.921, "standard_error": 0.025, "cells": 4}, "static_dielectric_constant": {"mean": 11.382, "standard_error": 0.657, "cells": 4}, "mean_coordination": {"mean": 5.271, "standard_error": 0.019, "cells": 6}, "mean_bond_length_angstrom": {"mean": 1.968, "standard_error": 0.003, "cells": 6}, "formation_energy_ev_per_atom": {"mean": -2.018, "standard_error": 0.005, "cells": 6}, "reuss_lower_bound_on_youngs_modulus_gpa": 86.117, "neighbours": {"O": {"Si": {"number": 0.548, "median_distance_angstrom": 1.629}, "Sn": {"number": 2.088, "median_distance_angstrom": 2.057}}, "Si": {"O": {"number": 4.037, "median_distance_angstrom": 1.629}}, "Sn": {"O": {"number": 5.731, "median_distance_angstrom": 2.057}}}, "notes_on_the_results": {"remarks": ["HSE06's highest filled and lowest empty levels at Γ, which may be a defect's, lie 2.97, 2.83, 2.97, 2.80 eV apart in the cells. It puts the six levels on each side of the gap 1.15 eV further apart, on average, than r²SCAN does.", "No Tauc gap is given, since the fitted line ends below the cells' lowest transitions.", "The cells' own indices are 1.845, 1.952, 1.947, 1.936, and those cells' mean density is 5.271 g/cm³."]}, "run_times": ["r²SCAN response to a field in our DFT code, 4 runs (99 to 102 atoms): 30 to 35 s each on one H100."]}